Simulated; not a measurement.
{"formula": "Cs3Rb4NaCl8", "space_group": "R-3m", "property": "effective masses", "method": {"name": "r²SCAN+rVV10 without spin–orbit coupling or phonons, as the bare bands' conductivity masses, averaged over each edge's carriers at 300 K", "program": "The DFT code and BoltzTraP2 26.3.1", "known_error": "We have no test on bands as narrow as its holes', whose masses depend strongly on the functional, and whose real carriers often hop as small polarons, while in our tests the electrons' masses of 12 semiconductors were 8% off HSE06's."}, "notes": ["A carrier's mass is the harmonic mean over directions.", "The distance to the next band is the least at one k-point, among the states within 0.1 eV of the edge.", "Spin–orbit coupling splits a degenerate valence top, and can make the holes' density-of-states mass lighter.", "The calculated cell is nearly 4 copies of a smaller one. That folds the bands, so the next band can be the same one, brought from another wavevector.", "The remaining notes are on the crystal's structure and ground state.", "The gap of a halide in r²SCAN+rVV10 is typically 25 to 35% too narrow, by our tests."], "structure": {"cell": {"a": 9.356, "c": 22.849}, "sites": [["Cs", "9d", 0.5, 0, 0.5], ["Rb", "3a", 0, 0, 0], ["Rb", "9e", 0.5, 0, 0], ["Na", "3b", 0, 0, 0.5], ["Cl", "6c", 0, 0, 0.2561], ["Cl", "18h", 0.1543, 0.8457, 0.5825]], "relaxed_in": "r²SCAN+rVV10", "starting_structure": "a calculated one from the Alexandria database"}, "values": {"electron_mass_mₑ": 0.45, "electron_density_of_states_mass_mₑ": 0.44, "effective_density_of_conduction_states_at_300_K_per_cm3": 7.3e+18, "distance_to_the_next_conduction_band_eV": 0.68, "hole_mass_mₑ": 5.7, "hole_masses_by_direction_mₑ": {"in the ab plane": 5.6, "along c": 5.7}, "hole_density_of_states_mass_mₑ": 16, "effective_density_of_valence_states_at_300_K_per_cm3": 1.6e+21, "distance_to_the_next_valence_band_eV": 0.0}, "ground_state": {"method": "r²SCAN+rVV10", "program": "dft", "energy_above_hull_meV_per_atom": 59, "magnetic_order": "none"}, "notes_on_the_results": {"notes": ["Three bands meet at the valence top, to within 5 meV.", "The remaining notes are on the crystal's structure and ground state.", "The crystal's relaxation began in space group C2/m with 16 atoms in the primitive cell, and ended within 0.03 Å of the higher symmetry of space group R-3m."]}, "run_times": {"this_property": ["r²SCAN+rVV10 single point with band energies, 5 runs (16 atoms, 16 k-points): from 15 s (bands at 32 k-points) to 51 s (bands at 320 k-points) on 16 vCPUs (Intel Xeon), summing to 3.0 min.", "BoltzTraP2, band interpolation and Boltzmann transport (16 atoms, 21 bands, 496 irreducible k-points): 10 s on 4 vCPUs (AMD EPYC).", "Together these used 49 vCPU-minutes."]}}